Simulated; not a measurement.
{"formula": "Ti2In5", "space_group": "P4/mbm", "property": "dilute substitutional solute", "of": {"solute": "Mn"}, "method": {"name": "r²SCAN supercell, relaxed in a fixed cell and corrected for its strain", "program": "dft", "known_error": "In pure non-magnetic metals, plain r²SCAN missed 22 measured heats of solution by 0.13 eV on average and up to 0.5, 32 changes of volume by 0.6 Å³ and up to 3.8, with transition metals' the worst, and 18 bindings with a vacancy by 0.07 eV and up to 0.2, and all three heats at saturation were 0.3 to 0.7 eV too high; no compound was checked; no magnet was checked in this functional."}, "notes": ["One atom of Mn took the place of one of Ti or In in an antiferromagnetic supercell of 56 atoms that repeats every 11.7 Å, and the atoms were relaxed in the fixed cell. Each of three unlike sites was calculated.", "An element's sites are numbered in the order in which the structure lists them.", "The remaining notes are on the crystal's structure and ground state.", "r²SCAN can give a metal moments that are too large, or that the real one lacks, and can choose the wrong order."], "structure": {"cell": {"a": 10.025, "c": 3.004}, "sites": [["Ti", "4g", 0.1796, 0.6796, 0], ["In", "2c", 0, 0.5, 0.5], ["In", "8j", 0.0641, 0.207, 0.5]], "relaxed_in": "r²SCAN", "starting_structure": "a measured one from the Crystallography Open Database"}, "values": {"replaces": "Ti", "heat_of_solution_from_its_element_eV": -0.03, "chemical_potential_of_the_replaced_atom_for_that_heat_from_its_element_eV": -0.88, "replaces_at_saturation": "In", "site_at_saturation": ["In", "2c", 0, 0.5, 0.5], "heat_of_solution_at_saturation_eV": 0.11, "change_of_volume_Å3_per_solute_atom": 0.3, "solute_moment_μB": 4.0}, "ground_state": {"method": "r²SCAN", "program": "dft", "energy_above_hull_meV_per_atom": 0, "magnetic_order": "antiferromagnetic"}, "notes_on_the_results": {"notes": ["Its heat of solution on Ti is −0.03 eV, counted from antiferromagnetic δ-Mn (space group Im-3m, lower in r²SCAN than its usual form), so dissolving it gives off heat. That is for the growth of the host that favours the solute most, with a chemical potential, counted from the element at 0 K, of −0.88 eV for Ti, in equilibrium with elemental In. The heat would be 0.07 eV on In1 and 0.34 eV on In2, in the growth that favours each. So those differences needn't be site preferences. The Mn prefers the site of Ti to that of In1 by 0.34 eV where the host is grown poorest in Ti, and the site of In1 to that of Ti by 0.49 eV where it is poorest in In. At saturation the heat on In1 is 0.11 eV, with chemical potentials, counted from the elements at 0 K, of −0.04 eV for Mn and −0.24 eV for In, in equilibrium with solid TiIn from the Materials Project and solid Mn₂TiIn (structure by analogy). That heat depends on how stable solid Mn₂TiIn really is, for which only a predicted structure was used. The higher the heat at saturation, the less dissolves.", "With the Mn on Ti, relaxing moves the nearest atoms: 10 In by 0.01 Å inwards on average; 2 Ti by 0.01 Å outwards. The Mn stays on the site, and as nearest neighbours has 10 In at 2.94 to 3.09 Å and 2 Ti at 3.01 Å. By the cell's stress and the host's bulk modulus, each atom of Mn would swell the crystal by 0.3 Å³, or 2% of a mean atom's volume. The Mn has a moment of 3.95 μB. A real solute's may fluctuate or be screened, which this calculation can't show, and its size and heat depend on it. The cell has a net moment of 4.59 μB, along the solute's.", "On In1 the Mn would change the volume by −4.8 Å³, has a moment of 4.01 μB, and has 6 In at 2.90 Å and 4 Ti at 2.93 Å. On In2 it would change the volume by −3.6 Å³, has a moment of 4.18 μB, and has 6 In at 2.89 to 3.11 Å and 4 Ti at 2.91 to 3.17 Å.", "No site between the atoms was calculated. Each cell was relaxed again after the Mn had been pushed 0.3 Å off its place, so that no symmetry could hold it. That gained no more than 0.02 eV. A lower form may still have been missed. Zero-point motion and the entropy of vibrations are left out."]}, "run_times": {"this_property": ["Choice of a supercell: 3 s on 16 vCPUs (AMD EPYC).", "r²SCAN single point, 12 runs (spin-polarised): from 31 s (14 atoms, 500 k-points) to 8.0 min (56 atoms, 5×5×5 k-mesh) on 16 vCPUs, summing to 27 min.", "r²SCAN relaxation in a fixed cell, 9 runs (56 atoms, 3×3×3 k-mesh, spin-polarised): from 80 s (4 steps) to 5.0 min (6 steps) on 16 vCPUs (AMD EPYC), summing to 27 min.", "Together these used 14 vCPU-hours.", "Its runs, timed or not, include those on the perfect crystal, but not any shared ones behind its elements' energies and its competing phases."]}}